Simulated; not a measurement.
{"formula": "Bi2CuTiO6", "space_group": "P2_1/c", "property": "Bader charges", "method": {"name": "r²SCAN+U (U = 3 eV on Cu and 1.4 eV on Ti), with Bader's analysis of the density", "program": "our DFT code", "known_error": "In our tests on over 100 crystals, our DFT code's and VASP's mean charges of an element differed by 0.01 e in the median, and by about 0.3 e at most, in perchlorates, where our DFT code's match a calculation with all the electrons."}, "notes": ["A Bader charge is not an oxidation state: in a salt it's usually smaller, and in an alloy it also counts how the atoms share the space.", "Our own script averages the atoms' charges, and gives any maximum of the density on a bond between two like atoms of a non-metal or metalloid to those atoms.", "The values leave out spin–orbit coupling.", "The remaining notes are on the crystal's structure and ground state.", "In our tests on ten oxides and oxychlorides of divalent Cu, the gap in r²SCAN with a U missed measured ones by 0.4 eV on average, and was from 1.0 too narrow to 0.4 too wide.", "r²SCAN+U can choose the wrong magnetic order, or give one to a crystal that really has none.", "Where Cu is beyond divalent, the gap and the moments can be false: r²SCAN with a U gave both to LaCuO₃, whose films are paramagnetic metals (Wang et al., arXiv:2504.07369, 2025)."], "values": {"mean_charges_e": {"Bi": 1.98, "Cu": 1.23, "Ti": 2.35, "O": -1.26}, "mean_basin_volumes_Å3": {"Bi": 16.7, "Cu": 9.2, "Ti": 6.8, "O": 12.2}}, "structure": {"cell": {"a": 5.323, "b": 5.515, "c": 9.806, "beta": 121.38}, "sites": [["Bi", "4e", 0.2205, 0.0469, 0.7396], ["Cu", "2a", 0, 0, 0], ["Ti", "2d", 0.5, 0, 0.5], ["O", "4e", 0.1569, 0.2028, 0.4565], ["O", "4e", 0.237, 0.7116, 0.4379], ["O", "4e", 0.3868, 0.0422, 0.2776]], "relaxed_in": "r²SCAN+U (U = 3 eV on Cu and 1.4 eV on Ti)", "starting_structure": "a calculated one from the Alexandria database"}, "ground_state": {"method": "r²SCAN+U", "program": "our DFT code", "energy_above_hull_meV_per_atom": 78, "magnetic_order": "antiferromagnetic"}, "run_times": {"this_property": ["Our DFT code, r²SCAN+U single point with Bader charges (40 atoms, 100 k-points, spin-polarised): 2.0 min on 16 vCPUs (AMD EPYC)."]}}